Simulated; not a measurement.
{"formula": "SrZrO3", "space_group": "Pm-3m", "property": "lattice thermal conductivity", "of": {"temperature_K": 300}, "method": {"name": "harmonic phonons by finite displacements in r²SCAN", "program": "Our DFT code for the forces and phonopy 4.13 for the interpolation, with our own scripts for the force constants and sums", "known_error": "In our tests of r²SCAN, 11 of 136 crystals with a measured structure had an imaginary mode, and in 7 crystals whose lowest mode was at 20i to 73i cm⁻¹, VASP's lay within 9 cm⁻¹ of it."}, "notes": ["The remaining notes are on the crystal's structure and ground state.", "The gap in r²SCAN is typically 20 to 30% too narrow, by our tests."], "caution": "Some of these results are doubtful; see the notes after them.", "values": {"conductivity_W_per_m_K": null}, "structure": {"cell": {"a": 4.147}, "sites": [["Sr", "1a", 0, 0, 0], ["Zr", "1b", 0.5, 0.5, 0.5], ["O", "3c", 0, 0.5, 0.5]], "relaxed_in": "r²SCAN", "starting_structure": "a calculated one from the Materials Project"}, "ground_state": {"method": "r²SCAN", "program": "our DFT code", "energy_above_hull_meV_per_atom": 51, "magnetic_order": "none"}, "notes_on_the_results": {"notes": ["No conductivity was calculated, since the Boltzmann equation needs every phonon to be real.", "There are imaginary modes at 12 of the 14 wavevectors that were calculated. The lowest calculated mode is 178i cm⁻¹ at R. It has 100% of its kinetic energy on O. O moves furthest. So the crystal would distort at 0 K, unless zero-point motion prevents it. Heat can make such a structure stable, which harmonic phonons can't show.", "The remaining notes are on the crystal's structure and ground state.", "The crystal lies 51 meV per atom above another structure of this formula, a measured one (COD 1528398) in space group Pnma."]}, "run_times": {"this_property": ["Our DFT code, r²SCAN single point, 25 runs: from 6 s (5 atoms, 128 k-points) to 23 s (20 atoms, 32 k-points) on 4 vCPUs (AMD EPYC), summing to 7.0 min.", "Our DFT code, r²SCAN single point, 14 runs (40 atoms, 16 k-points): 12 to 24 s each on 16 vCPUs (AMD EPYC), summing to 3.7 min.", "Our DFT code, r²SCAN DFPT permittivity and Born charges with their ground state (5 atoms, 128 k-points, further k-points of its own for the field's response): 10 s on 4 vCPUs (AMD EPYC).", "phonopy, phonon spectrum and thermal properties from given force constants (5 atoms): 2 s on 4 vCPUs (Intel Xeon).", "phonopy, phonon density of states from given force constants (5 atoms): 4 s on 4 vCPUs (Intel Xeon).", "Together these used 89 vCPU-minutes."]}}